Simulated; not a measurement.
{"formula": "Sr4InSnN2", "space_group": "Amm2", "property": "orbital make-up of the electronic states", "method": {"name": "r²SCAN+rVV10, with Löwdin's projections of the states", "program": "our DFT code", "known_error": "In our tests on 61 crystals, our DFT code and VASP agreed within 0.05 eV on a centre and 1 point on a share nine times in ten, but another choice of orbitals often changes a share by 10 to 60% of itself, and typically moves a centre by 0.1 eV, or by 0.3 for an early metal's d and 0.7 for a metal's p."}, "notes": ["Our DFT code projects the states on free atoms' orbitals, made orthogonal by Löwdin's method, and our own script averages over energy, so counts and shares are approximate.", "A shell's centre is the mean energy of the middle 80% of its filled states, over all its element's atoms, and its marks are the means around their 10% and 90% points. Its count includes its share of the bonds, so a formally empty shell has one too.", "What a shell has below the lowest energy that is counted, as in the 2s bands of N, O and F, is left out, so its count can be short.", "Energies are from the Fermi level, and states are counted down to −12 eV, or −17 for In 5s and Sn 5s. A shell may have gaps between its marks, so its centre is a mean and needn't be a level. Weight in a distant band can pull a mark far out, and the centre too.", "Densities of states are of both spins, and are converged to about 5%, except beside narrow peaks and in dips. Those at the Fermi level are averaged over about 0.1 eV, so beside a steep edge they take in its tail.", "The rest of the states lies in shells that aren't named, such as most elements' outer s, or in no orbital, as between the atoms. Most metals' empty p shells aren't projected on, so their neighbours' counts and shares take in part of that weight.", "The empty d shell of Sr is projected on for the shares, and not for the counts.", "The d shell of Sr is wide enough to take in part of the neighbours' states, so its weight at the Fermi level can be too high.", "These states are calculated without spin–orbit coupling, which would split In 5p and Sn 5p."], "structure": {"cell": {"a": 5.222, "b": 3.7, "c": 20.953}, "sites": [["Sr", "2a", 0, 0, 0], ["Sr", "2a", 0, 0, 0.1681], ["Sr", "2b", 0.5, 0, 0.3981], ["Sr", "2b", 0.5, 0, 0.5664], ["In", "2a", 0, 0, 0.8225], ["Sn", "2b", 0.5, 0, 0.7448], ["N", "2a", 0, 0, 0.5857], ["N", "2b", 0.5, 0, 0.9801]], "relaxed_in": "r²SCAN+rVV10", "starting_structure": "a calculated one from the Open Quantum Materials Database"}, "values": {"filled_shells": {"In 5s": {"electrons_per_atom": 1.5, "centre_eV": -5.05, "lower_mark_eV": -7.5, "upper_mark_eV": -2.3}, "In 5p": {"electrons_per_atom": 2.2, "centre_eV": -1.74, "lower_mark_eV": -6.0, "upper_mark_eV": -0.4}, "Sn 5s": {"electrons_per_atom": 1.6, "centre_eV": -6.98, "lower_mark_eV": -8.2, "upper_mark_eV": -3.7}, "Sn 5p": {"electrons_per_atom": 3.1, "centre_eV": -1.72, "lower_mark_eV": -4.4, "upper_mark_eV": -0.5}, "N 2p": {"electrons_per_atom": 4.8, "centre_eV": -0.94, "lower_mark_eV": -1.7, "upper_mark_eV": -0.5}}, "states_at_the_fermi_level_per_eV_per_atom": 0.27, "mean_states_per_eV_per_atom_in_ranges_from_the_fermi_level": {"−1.5 to 0 eV": 1.06, "−0.3 to 0 eV": 0.22, "0 to 0.3 eV": 0.2, "0 to 1.5 eV": 0.18}, "shares_at_the_fermi_level_percent": {"Sn 5p": 32, "Sr 4d": 22, "In 5p": 19, "N 2p": 19, "In 5s": 3, "Sn 5s": 1, "the rest": 4}, "states_at_the_fermi_level_per_eV_per_atom_of_its_element": {"Sr 4d": 0.12, "In 5s": 0.06, "In 5p": 0.42, "Sn 5s": 0.028, "Sn 5p": 0.69, "N 2p": 0.21}}, "ground_state": {"method": "r²SCAN+rVV10", "program": "our DFT code", "energy_above_hull_meV_per_atom": 53, "magnetic_order": "none"}, "notes_on_the_results": {"notes": ["Within 1.5 eV of the Fermi level the density of states, per eV and atom and averaged over about 0.1 eV, is highest (2.36) at −0.75 eV. It stays above half of that from −1.03 to −0.53 eV. Within 1.5 eV of the Fermi level it is lowest (0.12) at +0.30 eV."]}, "run_times": {"this_property": ["Our DFT code, r²SCAN+rVV10 single point with density of states, 2 runs (8 atoms, 700 k-points, 4,212-point k-mesh for the density of states): 73 to 82 s each on 16 vCPUs (AMD EPYC).", "Of these, the runs added for the analysis of the shells (methods run: r²SCAN+rVV10) used 22 vCPU-minutes.", "Of these, the runs added for the analysis of the Fermi level (methods run: r²SCAN+rVV10) used 19 vCPU-minutes.", "A calculation may also rest on runs that weren't added for it."]}}